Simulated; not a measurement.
{"film": "amorphous In–Ga oxide (In:Ga = 1:5)", "defect": "one added H", "method": "Plane-wave PAW DFT in VASP 6.6.1, with the potentials In_d, Ga_d_GW, Zn, O and H, at 450 eV, in a periodic amorphous cell of about 72 metal atoms, made self-consistent at the one k-point (¼, ¼, ¼). Each run begins with a rough one in PBEsol, which in a charged cell gives a BRMIX warning, as it starts from neutral atoms. Every run is a single point at a structure that r²SCAN relaxed in our DFT code, in a cell that a learned potential had quenched. A defect's structure is a minimum from a search about one site. It needn't be the lowest there, nor its charge the stable one. The cell has one defect for about 100 O, and a uniform background cancels any charge. Its O are matched to the perfect film's by the least movement, which also names any vacant site, and a distance from the defect is from the nearest of that site and its H. r²SCAN and LAK are meta-GGAs, and HSE06 is a screened hybrid. A shift is a core electron's binding energy, as XPS sees it, less its element's mean in the perfect cell. An initial-state shift has no hole, and is that of the depth of r²SCAN's 1s level, for the metals too. A shift with the hole comes from the cost in total energy of taking an electron from one atom's O 1s, In 3d, Ga 2p or Zn 2p shell and out of the cell, while the valence electrons relax, without spin, and the atoms and the other core electrons are held. That cost less the 1s level's depth is set against its mean over eight O, or two atoms of that metal, drawn at random from the perfect cell, and the difference is added to the initial-state shift. A defect's cell is aligned with the perfect one on the levels of the half of the atoms that lie furthest from the defect. The atoms described are any hydroxyl's O, the nearest metal to any H on metal and, where electrons are trapped, the nearby metal or pair of metals whose spheres gain most s electrons in r²SCAN. Beside an H, those must also match the metals that hold the electrons in our DFT code. If that leaves no O or no metal, the most changed one is added, which is that within 4 Å whose 1s level the defect moves most, up or down. In, Ga and Zn count as bonded to O within 2.65, 2.35 and 2.5 Å, and to H within 2.45, 2.2 and 2.25, and H to O within 1.3.", "film's_making": "The film is modelled by 8 cubic, periodic and stoichiometric cells of 180 atoms, with no surface and no hydrogen of their own. A learned potential cooled each from a melt, at 10 K/ps from 1,900 to 700 K, at no pressure. r²SCAN relaxed the cells to zero pressure, though a cube keeps a shear stress of about 1 GPa, and aged them: it put a vacancy (neutral, and +2) or a proton at each O, or a hydride beside each metal atom, relaxed, undid that and relaxed again, and kept any form that was over 0.04 eV lower with no O–O or metal–metal bond. A wider search can still find lower ones. A sputtered or ALD film isn't made so, and its structure may differ.", "known_errors": "An initial-state shift can have the wrong sign beside a defect: in our first 450 or so defects, r²SCAN's hole added 0.4 to 1.0 eV at a hydroxyl, and took 0.3 to 1.0 eV from a metal with trapped electrons, 0.2 ± 0.1 from a hydride's metal and 0.1 ± 0.2 from an O beside a vacancy. Beside a charged defect that was alone, with no free carriers, the shifts would be roughly 0.2 eV higher for each positive charge and lower for each negative one, which can be 100% of them, and that isn't added. The few drawn atoms leave the zero of the shifts with a hole unsure by about 0.04 eV, or 8% of a shift of 0.5 eV. In five defects' cells, a cutoff of 600 eV or four k-points moved r²SCAN's shifts by at most 0.01 eV, or 2% of their mean size. Between gases, such shifts were within about 5% of those of PySCF with all electrons, though each metal had only two or three gases. No larger cell was tried, and no second code has repeated a film.", "lab_check": "Against hydroxyls' measured O 1s shifts in eight crystalline hydroxides and oxyhydroxides, r²SCAN's were 14% (0.16 eV) off on average, mostly too small, which passes our bar of 25%. LAK's and HSE06's were 12% off. In amorphous InGaZnO₄, ZnGa₂O₄ and ZnAl₂O₄, seven separations of O 1s from a metal's line, less the same in that metal's own oxide, were 92% (0.23 eV) off in r²SCAN, which misses that bar, though the sources themselves scatter by 0.1 to 0.3 eV. The shifts of metal–metal bonds in GaSe and InSe had the right sign and were 33% too small, but are too few for a test. No shift at a vacancy or a hydride was checked.", "series": "XPS shifts: added H atoms in amorphous In–Ga oxide (In:Ga = 1:5)", "cell": {"name": "cell 7, site 94", "atoms_with_no_defect": "In12 Ga60 O108", "side_Å": 12.94, "film's_density_g/cm³": 5.5}, "charge": "+1", "hydrogen_is": "a hydroxyl", "atoms_within_4_Å_of_the_defect_or_described_below,_by_their_numbers_in_this_cell,_xyz_in_Å": "H 180: 0.00 0.00 0.00; O 164: 0.62 0.09 0.75; O 81: -0.89 -0.33 -1.44; Ga 29: -2.30 0.17 -0.12; O 83: -1.50 1.79 0.09; In 9: 2.35 0.04 -0.50; O 95: -1.95 -1.01 1.22; Ga 70: -0.33 -0.92 2.34; In 7: -0.12 2.13 1.60; O 86: 1.23 1.65 -1.72; Ga 40: -0.06 -1.90 -2.01; Ga 51: -0.30 1.03 -2.65; O 94: 0.39 -2.58 1.62; O 116: 1.79 -1.51 -2.04; O 103: -0.81 0.82 3.08; O 99: 1.77 2.69 0.87; O 159: 2.94 -1.98 0.51; O 157: 1.39 -0.82 3.24; Ga 46: 1.23 3.37 -0.77; O 178: 0.19 -3.56 -1.23; O 171: -1.41 2.48 -2.53; Ga 16: 2.21 -2.23 2.28; Ga 37: -0.59 -3.87 0.75", "atoms": [{"line": "O 1s of atom 164", "is": "a hydroxyl's O", "neighbours_(and_how_many_O_each_metal_has)": "Ga at 2.10 Å (6 O), In at 2.13 Å (6 O), In at 2.33 Å (5 O); H at 0.980 Å", "from_the_defect_Å": 0.98, "in_the_perfect_film": "Ga at 1.93 Å (6 O), In at 2.04 Å (6 O), In at 2.13 Å (5 O)", "moved_from_there_Å": 0.15, "initial-state_shift_in_r²SCAN_eV": 0.82, "of_which_the_change_from_the_perfect_film_eV": 1.73, "shift_with_the_hole_eV": {"r²SCAN": 1.25, "LAK": 1.39, "HSE06": 1.27}}, {"line": "In 3d of atom 7", "is": "the most changed metal within 4 Å", "neighbours": "O at 2.07, 2.09, 2.10, 2.11 and 2.33 Å; nearest metal Ga at 2.99 Å", "from_the_defect_Å": 2.66, "in_the_perfect_film": "O at 2.08, 2.11, 2.12, 2.13 and 2.13 Å; nearest metal Ga at 3.00 Å", "moved_from_there_Å": 0.16, "initial-state_shift_in_r²SCAN_eV": -0.14, "of_which_the_change_from_the_perfect_film_eV": 0.45, "shift_with_the_hole_eV": {"r²SCAN": -0.12, "LAK": -0.13, "HSE06": -0.12}}], "other_atoms_within_4_Å": {"columns": "the atom (and its neighbours), its distance from the defect in Å, its initial-state shift in r²SCAN, and the change in that from the perfect film, in eV", "rows": ["O 81 (Ga3) 1.73 1.08 0.31", "Ga 29 (4 O) 2.31 0.30 0.38", "O 83 (InGa2) 2.33 -0.32 0.24", "In 9 (6 O) 2.40 0.32 0.25", "O 95 (Ga3) 2.52 0.29 0.21", "Ga 70 (6 O) 2.53 -0.24 0.44", "O 86 (In2Ga2) 2.68 0.76 0.13", "Ga 40 (4 O) 2.77 0.92 0.06", "Ga 51 (4 O) 2.86 0.80 0.17", "O 94 (Ga3) 3.07 -0.14 0.18", "O 116 (In3Ga) 3.10 1.02 0.09", "O 103 (In2Ga) 3.29 -0.38 0.27", "O 99 (InGa2) 3.34 -0.03 0.13", "O 159 (In2Ga2) 3.58 0.01 0.09", "O 157 (Ga3) 3.62 0.11 0.23", "Ga 46 (4 O) 3.66 0.18 0.13", "O 178 (InGa3) 3.78 1.13 0.03", "O 171 (Ga3) 3.82 0.41 0.09", "Ga 16 (5 O) 3.89 0.15 0.10", "Ga 37 (5 O) 3.99 0.37 0.06"]}, "initial-state_shifts_in_r²SCAN_of_the_cell's_107_O_other_than_a_hydroxyl's": {"mean_change_from_the_perfect_film_of_the_12_within_4_Å_eV": 0.17, "greatest_eV": {"here": 1.13, "at_the_same_sites_in_the_perfect_film": 1.1}, "number_over_+0.8_eV": {"here": 5, "at_the_same_sites_in_the_perfect_film": 4}}, "rough_addition_to_the_shifts_beside_the_defect_if_it_were_alone,_with_no_background_or_free_carriers,_as_a_point_charge_in_the_film's_calculated_static_permittivity_eV": 0.22, "mean_seconds_for_one_hole_on_16_vCPUs,_with_the_last_two_starting_from_r²SCAN's_orbitals": {"the start in PBEsol": 274, "r²SCAN": 366, "LAK": 488, "HSE06": 2901}, "run_times": ["r²SCAN ground state, with core levels and field gradients, in VASP, 2 runs (180 to 181 atoms): 568 to 712 s each on 16 vCPUs (AMD EPYC, Intel Xeon).", "single points with a core hole in r²SCAN, then LAK, then HSE06, in VASP, 2 runs (181 atoms): 3,792 to 4,269 s each on 16 vCPUs (AMD EPYC, Intel Xeon).", "LAK ground state, with core levels and field gradients, in VASP (181 atoms): 929 s on 16 vCPUs (AMD EPYC).", "HSE06 ground state, with core levels and field gradients, in VASP (181 atoms): 3,755 s on 16 vCPUs (Intel Xeon)."]}